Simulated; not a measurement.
{"material": "amorphous SiO₂/largely crystalline HfO₂ with an oxide layer of 75% Ga and 25% Tl", "family": "dipole layers between amorphous silica and largely crystalline hafnia", "design": {"dopant": "Tl", "codopant": "Ga", "share": 75}, "added_cations_1e14_per_cm2": {"Ga": 5.44, "Tl": 1.81}, "method": "Learned potentials made this structure. NEP89 quenched the two films, and PET-MAD relaxed them, and then, with every mass set to 25 u, melted the middle of the stack at 5000 K, held it at 3200 K for 4.5 ps, cooled it to 1400 K in 9 ps and then to 100 K, and relaxed it. r²SCAN at 500 eV (PAW, Γ point, dipole correction) then relaxed it for up to 12 steps, towards 0.12 eV/Å. Atoms tagged 0 stayed where the potentials put them, and those tagged 2 moved as one body. The undoped stacks' and crystalline oxides' values were calculated beforehand in the DFT code, with the same PAW files. A threshold shift is the vacuum step of a blank, which is the same stack with a layer of HfO₂, less this stack's.", "check_against_measurements": "This method missed its check: for six elements, differences between mean shifts were 0.32 V off, where 0.25 was allowed and predicting no change gives 0.44. That supports a large change's direction, and not its size. The other quantities are unchecked. No measured shift was compared for Ga. No measured shift was compared for Tl.", "limits": "There is no silicon channel, gate metal or fixed charge, and the layer was put at the interface by hand. The potentials have no explicit long-range electrostatics. PET-MAD's energies favour large dipoles more than r²SCAN's do, so it probably exaggerates differences between layers. The slab's free faces can set its gap. The melt's height is fixed by an assumed volume for each oxide, which the added thickness mostly repeats.", "note": "This is one small glass. Its step scatters from glass to glass by 0.6 to 1.2 V, depending on the layer, so only the mean of many is a prediction. A state's shares are as the DFT code divides it among the atoms, and another division would give other shares.", "zero_of_the_shifts": "The blank only adds HfO₂ to HfO₂, which should shift nothing, yet its vacuum step lies 0.26 ± 0.05 V from that of the stack with no layer, for an unknown cause. So the zero of these shifts is unsure by about that much, and those from the blank were mostly more negative than the measured ones.", "threshold_shift_of_all_cells_V": {"mean": -0.435, "standard_error": 0.077, "cells": 125, "mean_from_the_stack_with_no_layer": -0.174}, "r2SCAN": {"vacuum_step_hafnia_less_silica_eV": -0.22, "slab_gap_eV": 4.135, "highest_filled_state_shares": {"O": 0.95, "Si": 0.0, "Hf": 0.05, "Tl": 0.01, "Ga": 0.0}, "lowest_empty_state_shares": {"O": 0.52, "Si": 0.05, "Hf": 0.3, "Tl": 0.01, "Ga": 0.12}, "threshold_shift_V": -1.47, "largest_force_left_eV_per_angstrom": 0.111, "dopants": {"Ga": {"effective_coordination_number": 4.02, "oxygen_bond_angstrom": 1.852, "share_of_its_oxygens_on_Si": 0.42, "share_of_its_oxygens_on_Hf": 0.58}, "Tl": {"effective_coordination_number": 5.8, "oxygen_bond_angstrom": 2.79, "share_of_its_oxygens_on_Si": 0.23, "share_of_its_oxygens_on_Hf": 0.77}}, "Si_O_Si_bridges": 41, "oxygens_on_one_Si": 14, "O_O_bonds": 0}, "structure_from_the_learned_potentials": {"cell_angstrom": [10.5, 10.5, 29.0], "elements": "O O O O O O O O O Si O O Si Si O Si Si Si O O O O O O O Si O O O O O Si O O O O O O O O O O Si Si Si O Si O O O Si O O O Si Si O O Si Si Si O Si O Si Si O O Si O Si Si O Hf O O O O O O O Hf Hf O O O Hf Hf O Hf O O O Hf Hf O Hf O O O Hf O O O O O O Hf O O O O Hf O O Hf O Hf Hf O O O O Hf O Hf O O O O O Hf O Hf Hf O Hf Hf O Hf O Hf O O O O O Tl O O O Ga Ga Tl O O Ga O Ga Ga Ga O", "tags": "100100010010101110101101110110001101111000110010000000101110111110110000222121121221112121122211111112121211212221111122122112111222221221222122111111111111111111", "positions_angstrom": [[1.864, 2.674, 10.145], [7.977, 2.748, 7.067], [0.426, 9.484, 7.65], [3.318, 3.667, 11.95], [2.584, 2.646, 5.94], [4.185, 0.449, 6.401], [9.515, 9.741, 5.463], [1.817, 5.308, 10.234], [2.039, 4.202, 7.966], [7.746, 1.691, 8.263], [1.198, 8.51, 11.465], [6.371, 1.012, 7.806], [2.723, 1.429, 9.625], [0.568, 9.525, 6.023], [3.806, 2.379, 14.976], [5.461, 5.643, 9.75], [1.901, 3.918, 11.19], [9.56, 9.828, 8.437], [5.869, 10.162, 10.583], [1.297, 8.131, 5.526], [8.444, 6.029, 10.439], [4.354, 1.612, 9.575], [8.597, 4.931, 5.826], [10.251, 10.378, 12.647], [7.211, 1.928, 9.81], [0.742, 4.016, 16.508], [0.085, 3.268, 6.438], [7.433, 6.458, 12.964], [5.861, 7.27, 9.878], [8.351, 9.051, 7.682], [9.152, 0.88, 8.267], [5.559, 10.349, 7.059], [1.087, 2.596, 15.858], [10.038, 6.017, 12.579], [2.138, 6.81, 7.701], [2.384, 0.221, 10.682], [9.834, 9.679, 9.993], [5.567, 2.234, 11.718], [0.734, 3.695, 12.273], [9.245, 4.48, 8.41], [2.243, 1.184, 8.092], [7.773, 6.522, 7.777], [8.648, 6.64, 11.935], [2.732, 9.346, 11.458], [9.147, 3.828, 6.901], [1.614, 5.299, 5.643], [4.908, 3.693, 12.089], [8.038, 7.598, 5.44], [1.598, 0.23, 5.69], [6.657, 4.666, 9.037], [1.607, 3.85, 6.448], [4.051, 5.562, 8.96], [10.165, 6.702, 6.806], [6.602, 9.758, 5.919], [5.763, 1.319, 10.367], [1.216, 6.734, 6.366], [1.206, 7.648, 17.912], [7.55, 8.254, 14.979], [5.216, 8.804, 9.821], [2.69, 1.112, 6.523], [6.718, 7.01, 14.353], [9.026, 8.199, 11.823], [10.159, 9.29, 11.501], [3.741, 8.551, 10.467], [4.668, 3.702, 15.068], [8.066, 5.465, 8.957], [5.401, 4.966, 11.216], [5.707, 3.623, 16.312], [8.619, 6.443, 6.404], [5.19, 9.317, 8.291], [2.451, 5.576, 8.714], [8.099, 9.102, 6.07], [5.575, 3.921, 21.743], [4.106, 7.422, 23.13], [2.81, 2.175, 23.505], [6.518, 9.363, 19.833], [5.252, 9.171, 23.555], [10.082, 8.975, 16.393], [0.743, 5.152, 15.23], [8.105, 3.923, 21.553], [2.636, 7.597, 15.416], [6.692, 5.671, 22.033], [1.441, 2.174, 22.03], [4.714, 4.171, 18.856], [6.237, 7.616, 17.486], [1.444, 9.27, 19.946], [1.442, 9.173, 22.028], [0.628, 7.144, 16.046], [0.003, 2.171, 23.557], [2.713, 3.935, 19.212], [8.976, 8.735, 18.839], [2.811, 9.176, 23.502], [2.809, 5.678, 23.504], [4.105, 0.421, 23.132], [5.369, 5.674, 17.305], [3.211, 2.312, 17.9], [5.334, 9.452, 17.879], [3.98, 5.124, 15.569], [3.924, 6.584, 18.286], [0.312, 8.051, 14.206], [3.018, 0.633, 19.313], [2.855, 7.423, 21.545], [1.859, 0.167, 17.756], [5.25, 5.671, 23.555], [1.727, 10.434, 15.001], [8.06, 5.674, 23.509], [7.056, 4.845, 18.075], [5.97, 2.676, 18.261], [0.325, 3.924, 21.743], [7.304, 10.178, 17.361], [0.326, 7.424, 21.742], [0.004, 9.173, 23.555], [9.356, 7.423, 23.135], [9.8, 3.954, 17.209], [7.073, 1.986, 19.771], [2.591, 1.378, 16.197], [1.841, 2.222, 19.958], [0.267, 9.508, 18.31], [4.104, 3.921, 23.133], [8.106, 0.423, 21.551], [3.825, 9.169, 19.146], [8.062, 2.175, 23.51], [8.107, 7.422, 21.551], [8.076, 4.345, 16.293], [1.796, 5.666, 19.956], [6.693, 2.173, 22.035], [9.236, 0.666, 15.046], [5.01, 0.88, 18.575], [8.852, 3.914, 14.46], [2.855, 0.424, 21.547], [5.577, 0.423, 21.743], [9.358, 0.422, 23.134], [0.327, 0.423, 21.739], [1.441, 5.675, 22.029], [2.615, 7.473, 19.387], [5.252, 2.172, 23.56], [6.693, 9.173, 22.033], [7.967, 0.095, 19.476], [5.579, 7.422, 21.742], [9.355, 3.922, 23.137], [8.061, 9.176, 23.508], [8.137, 8.125, 16.899], [2.853, 3.923, 21.549], [0.003, 5.673, 23.558], [7.63, 2.418, 16.971], [5.169, 7.372, 14.078], [6.748, 5.841, 15.525], [8.298, 1.732, 13.023], [3.234, 9.344, 12.962], [4.222, 10.002, 16.186], [9.602, 0.724, 18.292], [10.358, 4.454, 13.643], [3.618, 6.448, 14.32], [9.368, 5.549, 19.468], [5.352, 3.998, 13.621], [2.533, 6.143, 12.918], [1.074, 7.124, 12.81], [1.781, 4.612, 17.565], [8.648, 0.954, 16.695], [3.195, 9.273, 14.823], [10.496, 9.949, 14.507], [9.227, 6.457, 16.61]]}, "structure_after_r2SCAN": {"cell_angstrom": [10.5, 10.5, 29.0], "elements": "O O O O O O O O O Si O O Si Si O Si Si Si O O O O O O O Si O O O O O Si O O O O O O O O O O Si Si Si O Si O O O Si O O O Si Si O O Si Si Si O Si O Si Si O O Si O Si Si O Hf O O O O O O O Hf Hf O O O Hf Hf O Hf O O O Hf Hf O Hf O O O Hf O O O O O O Hf O O O O Hf O O Hf O Hf Hf O O O O Hf O Hf O O O O O Hf O Hf Hf O Hf Hf O Hf O Hf O O O O O Tl O O O Ga Ga Tl O O Ga O Ga Ga Ga O", "tags": "100100010010101110101101110110001101111000110010000000101110111110110000222121121221112121122211111112121211212221111122122112111222221221222122111111111111111111", "positions_angstrom": [[1.902, 2.686, 10.115], [7.977, 2.748, 7.067], [0.426, 9.484, 7.65], [3.367, 3.672, 11.906], [2.584, 2.646, 5.94], [4.185, 0.449, 6.401], [9.515, 9.741, 5.463], [1.814, 5.314, 10.221], [2.039, 4.202, 7.966], [7.746, 1.691, 8.263], [1.233, 8.504, 11.377], [6.371, 1.012, 7.806], [2.746, 1.432, 9.611], [0.568, 9.525, 6.023], [3.922, 2.444, 14.815], [5.466, 5.657, 9.732], [1.946, 3.921, 11.164], [9.56, 9.828, 8.437], [5.874, 10.152, 10.58], [1.297, 8.131, 5.526], [8.481, 6.057, 10.401], [4.373, 1.602, 9.557], [8.597, 4.931, 5.826], [10.353, 10.425, 12.563], [7.216, 1.921, 9.802], [0.852, 4.065, 16.352], [0.085, 3.268, 6.438], [7.476, 6.475, 12.88], [5.881, 7.275, 9.86], [8.351, 9.051, 7.682], [9.152, 0.88, 8.267], [5.559, 10.349, 7.059], [1.214, 2.666, 15.669], [10.104, 6.026, 12.482], [2.138, 6.81, 7.701], [2.388, 0.217, 10.632], [9.84, 9.682, 9.976], [5.586, 2.232, 11.701], [0.778, 3.672, 12.23], [9.245, 4.48, 8.41], [2.243, 1.184, 8.092], [7.773, 6.522, 7.777], [8.707, 6.667, 11.888], [2.748, 9.339, 11.383], [9.147, 3.828, 6.901], [1.614, 5.299, 5.643], [4.956, 3.706, 12.05], [8.038, 7.598, 5.44], [1.598, 0.23, 5.69], [6.657, 4.666, 9.037], [1.607, 3.85, 6.448], [4.051, 5.562, 8.96], [10.165, 6.702, 6.806], [6.602, 9.758, 5.919], [5.771, 1.309, 10.364], [1.216, 6.734, 6.366], [1.313, 7.745, 17.748], [7.667, 8.314, 14.848], [5.23, 8.799, 9.814], [2.69, 1.112, 6.523], [6.798, 7.085, 14.254], [9.075, 8.224, 11.803], [10.214, 9.301, 11.469], [3.738, 8.532, 10.391], [4.746, 3.785, 14.964], [8.066, 5.465, 8.957], [5.431, 4.984, 11.186], [5.768, 3.717, 16.213], [8.619, 6.443, 6.404], [5.19, 9.317, 8.291], [2.451, 5.576, 8.714], [8.099, 9.102, 6.07], [5.712, 4.006, 21.564], [4.243, 7.507, 22.951], [2.947, 2.26, 23.326], [6.657, 9.456, 19.647], [5.389, 9.256, 23.376], [10.195, 9.049, 16.222], [0.822, 5.207, 15.083], [8.242, 4.008, 21.374], [2.72, 7.657, 15.282], [6.829, 5.756, 21.854], [1.578, 2.259, 21.851], [4.817, 4.273, 18.74], [6.347, 7.698, 17.337], [1.569, 9.377, 19.766], [1.58, 9.258, 21.849], [0.727, 7.191, 15.909], [0.141, 2.256, 23.378], [2.823, 4.015, 19.057], [9.102, 8.833, 18.678], [2.948, 9.261, 23.323], [2.946, 5.762, 23.325], [4.243, 0.506, 22.954], [5.477, 5.761, 17.183], [3.372, 2.396, 17.724], [5.454, 9.53, 17.744], [4.047, 5.202, 15.437], [4.014, 6.669, 18.114], [0.397, 8.086, 14.074], [3.129, 0.694, 19.162], [2.993, 7.508, 21.366], [1.966, 0.266, 17.594], [5.388, 5.756, 23.376], [1.822, 10.499, 14.862], [8.197, 5.759, 23.33], [7.161, 4.917, 17.947], [6.027, 2.753, 18.12], [0.462, 4.009, 21.564], [7.413, 10.255, 17.188], [0.464, 7.509, 21.563], [0.141, 9.258, 23.376], [9.494, 7.508, 22.956], [9.903, 3.974, 17.033], [7.172, 2.07, 19.604], [2.709, 1.444, 16.038], [1.958, 2.301, 19.772], [0.386, 9.6, 18.136], [4.242, 4.006, 22.954], [8.243, 0.508, 21.372], [3.94, 9.236, 18.98], [8.199, 2.26, 23.331], [8.244, 7.507, 21.372], [8.165, 4.414, 16.176], [1.908, 5.747, 19.776], [6.83, 2.258, 21.856], [9.3, 0.724, 14.886], [5.115, 0.94, 18.458], [8.883, 3.953, 14.322], [2.992, 0.508, 21.368], [5.715, 0.508, 21.564], [9.495, 0.507, 22.955], [0.464, 0.508, 21.56], [1.578, 5.76, 21.85], [2.715, 7.553, 19.217], [5.389, 2.257, 23.381], [6.831, 9.258, 21.854], [8.092, 0.207, 19.312], [5.717, 7.507, 21.563], [9.493, 4.007, 22.958], [8.198, 9.26, 23.329], [8.248, 8.201, 16.778], [2.99, 4.008, 21.37], [0.14, 5.758, 23.379], [7.682, 2.488, 16.825], [5.255, 7.473, 13.981], [6.826, 5.912, 15.41], [8.418, 1.804, 12.866], [3.297, 9.352, 12.86], [4.316, 10.095, 16.048], [9.712, 0.817, 18.108], [10.411, 4.476, 13.564], [3.714, 6.521, 14.184], [9.464, 5.537, 19.333], [5.46, 4.072, 13.538], [2.632, 6.179, 12.785], [1.146, 7.113, 12.716], [1.877, 4.679, 17.405], [8.73, 1.055, 16.53], [3.286, 9.333, 14.714], [10.587, 10.002, 14.419], [9.33, 6.523, 16.495]]}, "run_times": ["melt and quench of 2 cells with the learned potential PET-MAD, 64 runs (162 atoms): 3,101 to 7,456 s each on 4 vCPUs (AMD EPYC, Intel Xeon).", "r²SCAN relaxation, 126 runs (162 atoms): 112 to 1,014 s each on 16 vCPUs (AMD EPYC, Intel Xeon).", "HSE06 single point, 4 runs (162 atoms): 435 to 557 s each on 16 vCPUs (AMD EPYC)."]}